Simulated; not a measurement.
{"formula": "ThGeS", "space_group": "I4/mmm", "property": "electric field gradients and quadrupole couplings", "method": {"name": "r²SCAN", "program": "dft", "known_error": "In our tests on 74 crystals, 83 quadrupole couplings of various elements lay typically 10% from the measured ones, and within 25% four times in five, though small ones can be far off."}, "notes": ["The gradients are for atoms at rest. Vzz is the tensor's principal value of largest size. A coupling is the size of eQVzz/h, for the isotope's tabulated quadrupole moment Q (Stone, IAEA, INDC(NDS)-0833, 2021).", "Spin–orbit coupling is left out, which can move the gradients at and beside Th. In our tests it moved some heavy elements' by next to nothing, and Bi's in Bi₂Se₃ by over half.", "We haven't compared a gradient at Th with measurement, so the known error doesn't cover it."], "caution": "Some of these results are doubtful; see the notes after them.", "structure": {"cell": {"a": 3.967, "c": 17.165}, "sites": [["Th", "4e", 0, 0, 0.1391], ["Ge", "4c", 0, 0.5, 0], ["S", "4e", 0, 0, 0.3122]], "relaxed_in": "r²SCAN", "starting_structure": "a measured one from the Crystallography Open Database"}, "values": {"sites": {"Th": {"Vzz_1e21_V_per_m2": 1.23, "asymmetry": 0.0, "isotope": "229Th", "quadrupole_coupling_size_MHz": 92.6, "highest_NQR_line_MHz": 27.8}, "Ge": {"Vzz_1e21_V_per_m2": -19.6, "asymmetry": 0.54, "isotope": "73Ge", "quadrupole_coupling_size_MHz": 92.7, "highest_NQR_line_MHz": 15.1}, "S": {"Vzz_1e21_V_per_m2": -2.28, "asymmetry": 0.0, "Vzz_axis": "along c (towards a neighbouring Th)", "isotope": "33S", "quadrupole_coupling_size_MHz": 3.83, "highest_NQR_line_MHz": 1.91}}}, "ground_state": {"method": "r²SCAN", "program": "dft", "energy_above_hull_meV_per_atom": 0, "magnetic_order": "none"}, "notes_on_the_results": {"notes": ["By Löwdin's projections, S's p orbital along the axis of Vzz holds 1.56 electrons, and the two across it 1.52 each on average. These counts move charge from anions to cations, so they compare only between sites with like neighbours, and to about 0.03 electron. In our tests an imbalance of under 0.2 electron followed the gradient poorly.", "At Th and Ge, a coarser mesh of k-points may change the gradient by up to a quarter, or by 0.04 × 10²¹ V/m² where it is small.", "The remaining notes are on the crystal's structure and ground state.", "Learned potentials relaxed some other structures of this formula and put them higher, and DFT didn't calculate them, so one may still be lower."]}, "run_times": {"this_property": ["r²SCAN single point with electric field gradients (6 atoms, 3,087 k-points): 12 s on 16 vCPUs (AMD EPYC).", "r²SCAN single point with electric field gradients (6 atoms, 1,600 k-points): 16 s on 4 vCPUs (AMD EPYC).", "r²SCAN single point (6 atoms, 675 k-points): 11 s on 4 vCPUs (AMD EPYC).", "Together these used 5.0 vCPU-minutes."]}}